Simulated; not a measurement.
{"formula": "CeTbAgS4", "space_group": "Imma", "property": "refractive index and optical absorption", "method": {"name": "r²SCAN+rVV10 by independent particles, moved to HSE06's gap, without excitons, local fields, phonons or spin–orbit coupling", "program": "our DFT code", "known_error": "We have no test with 4f electrons held in the core, and in our tests on 54 other crystals with direct gaps over 1.2 eV, it missed the refractive index measured below the gap by 3% on average."}, "notes": ["The 4f electrons of Tb are held in the core, so every transition from or to them is missing, and the real crystal can absorb light below these onsets. r²SCAN+rVV10 misplaces the f levels of Ce, so the transitions from or to them are unreliable.", "The onsets share the error of HSE06's gap. In our three tests on gaps that end in an empty f level, HSE06 without spin–orbit coupling lay 0 to 1.1 eV above the measured optical gap.", "Coordinates of k are in the reciprocal axes of the conventional cell.", "The remaining notes are on the crystal's structure and ground state.", "Tb is calculated as trivalent, with its 4f electrons held in the core, so their moment and levels are left out. Its PAW file is pslibrary's, regenerated with an added f projector that was set by agreement with VASP.", "r²SCAN leaves the 4f electron of trivalent Ce at the Fermi level, which can make an insulator a metal. A partly filled 4f shell has several states in r²SCAN, and a calculation can end in one that is up to 0.1 eV per atom above the lowest.", "r²SCAN+rVV10 puts Cu's and Ag's filled d levels too high, so such a compound's gap is typically 0.6 to 1.1 eV too narrow, and can close."], "caution": "Some of these results are doubtful; see the notes after them.", "structure": {"cell": {"a": 7.847, "b": 8.119, "c": 11.176}, "sites": [["Ag", "4e", 0, 0.25, 0.6328], ["Ce", "4a", 0, 0, 0], ["Tb", "4c", 0.25, 0.25, 0.25], ["S", "8h", 0, 0.0155, 0.2422], ["S", "8i", 0.2349, 0.25, 0.0047]], "relaxed_in": "r²SCAN+rVV10", "starting_structure": "a calculated one from the Alexandria database"}, "values": {"refractive_index_at_long_wavelengths": 2.6, "electronic_permittivity": 6.77, "refractive_index_at_589_nm": 3.14, "refractive_index_at_589_nm_by_polarisation": {"along a": 3.09, "along b": 3.14, "along c": 3.18}, "birefringence_at_long_wavelengths": 0.064, "birefringence_at_589_nm": 0.094, "abbe_number": null, "onset_of_direct_absorption_at_1_per_μm_eV": 2.16, "onset_above_band_gap_eV": 0.19, "onset_of_direct_absorption_at_10_per_μm_eV": 2.35, "direct_absorption_at_589_nm_per_μm": 0.4, "efficiency_of_an_ideal_solar_cell_0.5_μm_thick_by_direct_absorption_percent": 18.0}, "ground_state": {"method": "r²SCAN+rVV10", "program": "our DFT code", "energy_above_hull_meV_per_atom": 71, "magnetic_order_without_the_4f_moments_of_Tb": "none"}, "notes_on_the_results": {"notes": ["Every transition is moved up by 0.94 eV, which makes the least direct gap 2.05 eV, as in HSE06. The band gap in HSE06 is 1.97 eV, and without phonons nothing is absorbed between the two.", "The transition across r²SCAN+rVV10's least direct gap, at a point near k = (0.11, 0, 0), is forbidden or nearly so: its Kane energy 2|p|²/m is under 0.01 eV. The first transition at that point whose mean Kane energy is 1 eV or more lies 2.08 eV higher.", "The polarisations' onsets lie close together: their spread, from where one reaches 1 per μm to where all do, is 0.05 eV.", "Up to 9 eV, the mean ε₂, smoothed by 0.1 eV, has peaks of 6.7 at 2.8 eV, 4.9 at 3.6 eV, 7.0 at 4.8 eV and 8.0 at 8.4 eV.", "Light of 589 nm lies above the direct gap, so the index there is the real part of a complex one, which we haven't tested and which can change fast with the wavelength. The mean index rises by 0.5324 from 656 to 486 nm, for an Abbe number of 4.0, which doesn't count, since the crystal absorbs at or near those wavelengths.", "Sunlight (AM1.5G) offers 15.3 mA/cm² above the band gap of 1.97 eV, of which a film 500 nm thick on a mirror, with no reflection at its front, absorbs 11.8 by direct transitions. With only the radiative loss of a perfect absorber with that gap, a film's efficiency would be 18.0%.", "The remaining notes are on the crystal's structure and ground state.", "Its Ce comes out tetravalent, with no moment, which is doubtful in a compound without N, O, F or Cl: in our tests Ce was trivalent in all 30 such compounds that had a gap and a measured structure, though most of their formulas ask for that. So the real crystal, if it exists, may have moments on Ce, and then a narrower gap or none, whatever the method's usual error."]}, "run_times": {"this_property": ["Our DFT code, HSE06 single point with band energies (14 atoms, 48 k-points, bands at 6 k-points): 2.8 min on 16 vCPUs (AMD EPYC).", "Our DFT code, r²SCAN+rVV10 single point with independent-particle optics (14 atoms, 48 k-points, 165 bands, k·p interpolation between the k-points): 75 s on 4 vCPUs (AMD EPYC).", "Our DFT code, r²SCAN+rVV10 single point with independent-particle optics (14 atoms, 48 k-points, 1 k-point for the optics, 56 empty bands): 36 s on 4 vCPUs (AMD EPYC).", "Together these used 52 vCPU-minutes."]}}